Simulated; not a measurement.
{"formula": "Na5GeAs3", "space_group": "P2_1/c", "property": "elastic stiffness", "method": {"name": "r²SCAN, from the stresses under strains of about 1% with the atoms relaxed, at 0 K", "program": "dft", "known_error": "In our tests of r²SCAN on semiconductors and insulators without moments, the bulk modulus was typically 6% from the measured one (167 crystals), and the shear modulus 4%, mostly too high (57)."}, "notes": ["The constants are the independent ones, in Voigt's notation, with x along a and y in the plane of a and b.", "The first three moduli are a polycrystal's, as Hill's means of Reuss's and Voigt's bounds, and they give the sound speeds and the Debye temperature. The hydrostatic bulk modulus is a single crystal's, in the limit of zero pressure. The minimum conductivity is Cahill's estimate of what vibrations alone would carry in the same solid fully disordered, at high temperature, and isn't the crystal's.", "An elastically stable crystal can still have unstable vibrations."], "structure": {"cell": {"a": 8.282, "b": 7.527, "c": 15.771, "beta": 121.61}, "sites": [["Na", "4e", 0.0035, 0.1632, 0.0809], ["Na", "4e", 0.0797, 0.0044, 0.7578], ["Na", "4e", 0.2624, 0.5179, 0.0868], ["Na", "4e", 0.3154, 0.6463, 0.7421], ["Na", "4e", 0.4153, 0.0351, 0.0852], ["Ge", "4e", 0.341, 0.1438, 0.4122], ["As", "4e", 0.072, 0.235, 0.9182], ["As", "4e", 0.3427, 0.6903, 0.9329], ["As", "4e", 0.359, 0.2396, 0.2697]], "relaxed_in": "r²SCAN", "starting_structure": "a measured one from the Crystallography Open Database"}, "values": {"bulk_modulus_GPa": 29.3, "shear_modulus_GPa": 16.1, "young_modulus_GPa": 40.9, "poisson_ratio": 0.27, "elastically_stable": true, "elastic_constants_GPa": {"C11": 54.9, "C12": 17.2, "C13": 23.5, "C22": 44.2, "C23": 18.6, "C33": 48.7, "C44": 15.9, "C55": 16.5, "C66": 20.7, "C15": -2.0, "C25": 1.1, "C35": 5.1, "C46": 0.7}, "density_g_per_cm3": 3.27, "hydrostatic_bulk_modulus_GPa": 29.0, "bulk_modulus_bounds_GPa": [29.0, 29.6], "shear_modulus_bounds_GPa": [15.7, 16.5], "universal_anisotropy_index": 0.28, "bulk_over_shear_modulus": 1.82, "young_moduli_along_x_y_z_GPa": [40.6, 35.5, 33.6], "linear_compressibilities_along_x_y_z_per_TPa": [8.77, 14.6, 11.1], "longitudinal_sound_speed_km_per_s": 3.94, "transverse_sound_speed_km_per_s": 2.22, "mean_sound_speed_km_per_s": 2.47, "debye_temperature_K": 258, "minimum_lattice_thermal_conductivity_W_per_m_K": 0.57}, "ground_state": {"method": "r²SCAN", "program": "dft", "energy_above_hull_meV_per_atom": 0, "magnetic_order": "none"}, "notes_on_the_results": {"notes": ["The remaining notes are on the crystal's structure and ground state.", "At its size, the gap in r²SCAN is typically 20 to 40% too narrow, by our tests, and can be under half the real one."]}, "run_times": {"this_property": ["r²SCAN relaxation in a fixed cell for the elastic constants, 7 runs (36 atoms, 24 k-points): from 68 s (4 steps) to 4.4 min (5 steps) on 4 vCPUs, summing to 20 min.", "r²SCAN relaxation in a fixed cell for the elastic constants (36 atoms, 24 k-points, 4 steps): 35 s on 16 vCPUs (AMD EPYC).", "r²SCAN relaxation in a fixed cell for the elastic constants (36 atoms, 24 k-points, 3 steps): 3 s on one H100 GPU.", "Together these used 88 vCPU-minutes and 3 s of an H100."]}}